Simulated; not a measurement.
{"formula": "Ga4Se3S", "space_group": "P6_3mc", "property": "band gap under pressure", "method": {"name": "r²SCAN+rVV10, from cells of slightly less and more volume with the shape and atoms relaxed, at 0 K", "program": "dft", "known_error": "In our tests of r²SCAN on nine mostly stiff crystals without moments, the gap's dE/d ln V was on average 1.0 eV from the measured one and its dE/dP 7 meV per GPa, though a soft crystal's error per GPa can be many times that."}, "notes": ["Its molecules, chains or layers are only weakly bound to one another, so the modulus, and any slope per GPa, is rough.", "The remaining notes are on the crystal's structure and ground state.", "The gap in r²SCAN+rVV10 is typically 20 to 30% too narrow, by our tests."], "values": {"gap_slope_with_pressure_meV_per_GPa": null, "gap_slope_with_log_volume_eV": null, "least_direct_gap_slope_with_log_volume_eV": 1.1, "hydrostatic_bulk_modulus_GPa": 27.4}, "structure": {"cell": {"a": 3.712, "c": 31.907}, "sites": [["Ga", "2a", 0, 0, 0], ["Ga", "2a", 0, 0, 0.0763], ["Ga", "2b", "1/3", "2/3", 0.2467], ["Ga", "2b", "1/3", "2/3", 0.3228], ["Se", "2a", 0, 0, 0.2098], ["Se", "2a", 0, 0, 0.3597], ["Se", "2b", "1/3", "2/3", 0.9632], ["S", "2b", "1/3", "2/3", 0.108]], "relaxed_in": "r²SCAN+rVV10", "starting_structure": "a calculated one, made by putting other elements into a structure from the Materials Project or the Crystallography Open Database and relaxing it with the learned potential PET-OMat"}, "ground_state": {"method": "r²SCAN+rVV10", "program": "dft", "energy_above_hull_meV_per_atom": 8, "band_gap_eV": 1.54, "magnetic_order": "none"}, "notes_on_the_results": {"notes": ["With 2% less and more volume (steps of 0.02 in ln V), and the shape and atoms relaxed, the pressure changes by +0.62 and −0.48 GPa, which is a bulk modulus of 27.4 GPa. Each 1% of volume changes a by 0.15% and c by 0.71%.", "The r²SCAN+rVV10 gap changes by −97 meV when squeezed and by +25 meV when stretched. Those make no single slope, as the bottom of the conduction bands moves to another k-point when stretched. The squeezed side alone gives a dE/d ln V of 4.87 eV and the stretched side 1.24, and neither counts as a result.", "The least direct gap changes by −23 meV when squeezed and by +21 meV when stretched, so its dE/d ln V is 1.10 eV and its dE/dP is −40.3 meV per GPa."]}, "run_times": {"this_property": ["r²SCAN+rVV10 relaxation in a fixed cell, 7 runs (16 atoms, 200 k-points): from 13 s (1 step) to 37 s (5 steps) on 16 vCPUs (AMD EPYC), summing to 3.0 min.", "r²SCAN+rVV10 single point with band energies, 3 runs (16 atoms, 36 k-points, bands at 19 k-points): 11 to 22 s each on 4 vCPUs (AMD EPYC), summing to 45 s.", "Together these used 50 vCPU-minutes."]}}